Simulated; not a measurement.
{"step": "SiBr2* → SiBr* + Br*", "face": "C54-TiSi₂(131)", "about": "Part of a network of reactions for the thermal atomic layer deposition of TiSi2 on itself. The slab was cut from the crystal at rev-vdW-DF2's lattice (a = 4.805, b = 8.267, c = 8.541 Å), and is 7.5 Å thick, with its lowest 50% of atoms held and Si and Ti outermost. In rev-vdW-DF2 its surface energy is 10% above that of the lowest face that was tried, (111), at chemical potentials midway between those of the film's equilibria with its two neighbouring solids. In rev-vdW-DF2's tests of this slab with Cl, CO and an adatom, a finer k-mesh than the energies' moved an energy of adsorption by up to 0.01 eV (0.8%), a wider cell (where the site was the same) by 0.008 eV (0.5%), and more held layers by 0.01 eV (0.7%), where the percentages are of those energies' mean size. By rev-vdW-DF2's static energies this ending would take up more Si even at the film's Si-poor limit, so a lone fragment here binds to a face that would probably be partly covered. The film is taken to be this form of the crystal, though it may grow in another, or be amorphous.", "method": "Plane-wave PAW DFT in our DFT code. rev-vdW-DF2 made the structures and vibrations, from starts that learned potentials proposed, and r²SCAN+rVV10, optB88-vdW and RPBE are single points on those structures. optB88-vdW is close kin to rev-vdW-DF2, so their agreement shows little, and RPBE has no dispersion, so it binds large fragments too weakly. A star marks what is adsorbed. Each fragment is alone in its cell on a clean face, where a film that grows is crowded and rough. Energies are electronic, with no zero-point energy unless they say so. The slab is Ti24Si48, with its lowest 36 atoms held, in a cell of 1.11 nm² by 22.5 Å, with a dipole correction. Its k-mesh is 2×2 shifted for structures and 3×3 shifted for energies, which are extrapolated from a Gaussian smearing of 0.2 eV. Each energy had a search for lower electronic states. rev-vdW-DF2's also tested for a magnet, and the other methods have spin only where it found one. Wavenumbers are with the slab held still, so by the reduced mass the stretch of a bond to one of its atoms is too low, by up to about half where that atom is much the lighter. Reactants and products are each at their lowest found, and apart, from runs that aren't among those timed here. Free molecules and solids were relaxed in rev-vdW-DF2 too, in cells and meshes of their own, and each method has one cutoff for them and the slab. Atoms count as bonded within 1.22 times the sum of their covalent radii plus 0.1 Å, and hollows of different stacking aren't told apart.", "search": "The learned potential PET-MAD began 18 scans and 40 guesses with the bonds half made, and refined the lowest, which it also tried at 24 other places. DFT tried 1 of the lowest paths, and a lower one may exist. Moves between sites and conformers are taken to be faster than the step. One calculator jumped between all these structures, which is the likely cause of any warning on its trajectory's energy.", "known_errors": ["Against 15 barriers of small molecules on Ru, Rh, Ir and NiAl, derived from measurements (three are those of functionals that match molecular beams, one of them RPBE), the mean absolute error was 0.41 eV (46% of the mean size) in rev-vdW-DF2, 0.50 (55%) in r²SCAN+rVV10, 0.35 (39%) in optB88-vdW and 0.16 (18%) in RPBE. On average rev-vdW-DF2 put the 7 from the gas 0.56 eV (77%) too low, the 5 splittings on the surface 0.29 eV (31%) too low and the 3 recombinations 0.28 eV (22%) too high. In rev-vdW-DF2, 29 differences between them of over 0.2 eV (0.87 on average) were 58% off, and 86% had the right sign. So rev-vdW-DF2 missed our pass mark (0.2 eV and 25%, with differences under 50% off and 85% right in sign). RPBE met it. Trends between faces are barely tested. No measured case had a halogen, a precursor or a large ligand, or was on Mo or a silicide.", "A random 162 steps were searched again on PET-MAD alone, about three times as hard and from another seed. In rev-vdW-DF2 its top was over 0.1 eV lower (about 14% of a typical barrier) in 24, and that much higher in 11. Only 10 of the lower ones were converged saddles that lead to the products, and those were at most 0.5 eV lower.", "As a test of the program alone, VASP made r²SCAN+rVV10 single points on the same structures for 1099 steps of smaller fragments without spin. Its barriers differed from our DFT code's by a mean 0.004 eV (0.6% of their mean size), and by at most 0.03."], "outcome": "On the lowest proposed path DFT found no saddle, and its start relaxed straight to the products. The top is no stationary point: DFT relaxed it with its reacting coordinates held where PET-MAD's path was highest, and with springs on any other bond within the adsorbate that was about to part.", "top_above_the_free_molecule_eV": {"rev-vdW-DF2": -3.67, "r²SCAN+rVV10": -4.1, "optB88-vdW": -3.59, "RPBE": -2.7, "range": "1.40 eV, 40% of their mean size (0.51 eV without RPBE)", "signs": "agree"}, "rates": {"about": "By transition-state theory, at kT/h over the highest in free energy of the top and the two sides, with no tunnelling, diffusion or count of equivalent paths. Where two fragments meet, a constant is per site, and is to be multiplied by both coverages. The adsorbate's atoms vibrate harmonically on a rigid slab, with imaginary modes and those under 50 cm⁻¹ raised to that, which understates the entropy of what is loosely bound.", "°C": [200, 300, 400], "backward": {"rev-vdW-DF2_zero_point_change_to_the_top_eV": 0.01, "rev-vdW-DF2_prefactor_over_the_top_at_300_°C_per_s": "5.6e+11", "log10_rate_constant_per_s": {"rev-vdW-DF2": [13.0, 13.1, 13.1], "r²SCAN+rVV10": [13.0, 13.1, 13.1], "optB88-vdW": [13.0, 13.0, 12.8], "RPBE": [13.0, 13.1, 13.1], "range": [0.0, 0.1, 0.3], "range_without_RPBE": [0.0, 0.1, 0.3]}}}, "in_rev-vdW-DF2": {"apart": {"Br*": "Br to 1 Ti", "SiBr*": "Si to 1 Si and 2 Ti; Br to 1 Ti"}, "along_the_path": {"top": {"eV_against_the_top_on_the_structures_mesh": 0.0, "parting_Si2–Br3_Å": 2.56, "bonded": "Br to 1 Ti (×2); Si to 3 Si and 2 Ti"}, "after": {"eV_against_the_top_on_the_structures_mesh": -0.04, "parting_Si2–Br3_Å": 3.23, "bonded": "Br to 1 Ti (×2); Si to 3 Si and 2 Ti"}}, "at_the_top": {"bonds_to_the_slab_Å": {"Br1–Ti(s)": [2.68], "Si2–Si(s)": [2.33, 2.38, 2.51], "Si2–Ti(s)": [2.76, 2.8], "Br3–Ti(s)": [2.59]}, "own_bonds_Å": {"Br1–Si2": 2.47, "Si2–Br3": 2.56}, "bader_charge_e": -0.78, "bader_charges_e": {"Br1": -0.55, "Si2": 0.31, "Br3": -0.54}, "work_function_eV": {"clean": 4.38, "with_it": 4.69}, "d_band_centre_of_the_bonded_atoms_when_clean_eV": 0.95, "largest_move_of_a_slab_atom_Å": 0.19, "wavenumbers_cm-1": "24 45 52 94 132 142 238 283 338", "structure_Å": "Br1 0.00 0.00 2.61; Si2 0.90 1.66 1.01; Br3 2.87 2.20 2.56; Ti(s) -0.22 -0.65 0.02; Si(s) 1.99 0.43 -0.71; Si(s) -1.01 1.70 -0.61; Si(s) 0.77 3.74 -0.04; Ti(s) 3.40 2.47 0.04"}}, "notes": ["SiBr2* has no energy, as it relaxed to SiBr* + Br*.", "No barrier was sought between the gas and its adsorbed state."], "notes_on_the_results": {"doubts": ["The minimum just after the top lies 0.27 eV below the products apart, so the way back from there is that much higher."]}, "run_times": ["a search for a fragment's poses with the learned potential PET-MAD (75 atoms): 451 s on 16 vCPUs (AMD EPYC).", "a search for a step's saddles with the learned potential PET-MAD (75 atoms): 621 s on 16 vCPUs (Intel Xeon).", "rev-vdW-DF2 search for a saddle and its ends in our DFT code, with the learned potential PET-MAD choosing the steps (75 atoms): 155 s on 16 vCPUs (Intel Xeon).", "rev-vdW-DF2 relaxation of a slab in our DFT code (72 atoms): 31 s on 16 vCPUs (AMD EPYC).", "rev-vdW-DF2 single point on a slab in our DFT code, with a search for lower electronic states, 3 runs (72 to 75 atoms): 17 to 180 s each on 16 vCPUs (AMD EPYC, Intel Xeon).", "r²SCAN+rVV10 single point on a slab in our DFT code, with a search for lower electronic states, 2 runs (72 to 75 atoms): 97 to 109 s each on 16 vCPUs (AMD EPYC, Intel Xeon).", "optB88-vdW single point on a slab in our DFT code, with a search for lower electronic states, 2 runs (72 to 75 atoms): 26 to 41 s each on 16 vCPUs (AMD EPYC).", "RPBE single point on a slab in our DFT code, with a search for lower electronic states, 2 runs (72 to 75 atoms): 38 to 44 s each on 16 vCPUs (Intel Xeon).", "rev-vdW-DF2 force constants of an adsorbate by finite differences in our DFT code (75 atoms): 183 s on 16 vCPUs (AMD EPYC)."]}